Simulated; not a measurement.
{"formula": "Hf2MnZn6", "space_group": "P-3m1", "property": "magnetocrystalline anisotropy and orbital moments", "method": {"name": "r²SCAN with spin–orbit coupling, in the projected form, by second variation, summed by tetrahedra", "program": "dft", "known_error": "On 20 ferromagnetic metals in our tests, given their measured structures and orders, it had the measured easy direction for 16 and the anisotropy constant within a factor of two for 10, but another order can reverse its sign. r²SCAN has no unique form for spins that can tilt. On 60 random magnets with small cells, in the DFT code but with smearing, older PAW data and coarser k-meshes, the spin–orbit part in its multicollinear form, which we trust less, differed from the projected form's by a median of 21%, and had the other sign for 6. In the projected form, second variation came within 10% of self-consistent runs for 56 of the 58 of those that had both."}, "notes": ["With so heavy an element, second variation can be a third off a self-consistent result.", "The anisotropy is for 0 K, and includes the dipolar energy. We haven't tested the orbital moments against measurements.", "The remaining notes are on the crystal's structure and ground state.", "A non-collinear magnetic order, of which none was calculated, may be lower.", "r²SCAN can give a metal moments that are too large, or that the real one lacks, and can choose the wrong order."], "caution": "The crystal's structure or ground state is in some doubt; see the notes after the results.", "structure": {"cell": {"a": 5.41, "c": 5.572}, "sites": [["Hf", "2d", "1/3", "2/3", 0.1297], ["Mn", "1a", 0, 0, 0], ["Zn", "6i", 0.1782, 0.8218, 0.6692]], "relaxed_in": "r²SCAN", "starting_structure": "a calculated one from the Alexandria database"}, "values": {"anisotropy_constant_MJ_per_m3": -1.33, "anisotropy_energy_meV_per_magnetic_atom": -1.2, "easy_plane_at_right_angles_to": "[−0.08 −0.17 1]", "direction_is_clear_of_the_k_point_error": true, "orbital_moments_μB": {"spins along [−0.08 −0.17 1]": {"Hf": -0.012, "Mn": 0.004}, "spins along a": {"Hf": 0.003, "Mn": -0.003}}}, "ground_state": {"method": "r²SCAN", "program": "dft", "energy_above_hull_meV_per_atom": 47, "magnetic_order": "antiferromagnetic"}, "notes_on_the_results": {"notes": ["In the calculated order, spins are opposed in 2/3 of the Mn–Mn pairs at 5.41 Å and in all at 5.57 Å. The real crystal's pattern can be another.", "Spin–orbit coupling is added to the collinear state by second variation. In r²SCAN the spin moments within atomic spheres are Hf ±0.04, Mn ±3.48 μB.", "The spins lie in the plane at right angles to [−0.08 −0.17 1]. Along [−0.08 −0.17 1] they cost 1.17 meV per magnetic atom more, so K = −1.33 MJ/m³, to within about 0.02 from the k-points and how they are summed. Within the plane, a is easier than [0.50 1 0.12] by 0.18 meV per magnetic atom. The order has less symmetry than the crystal, and this is for the domain whose spins are reversed by the shortest step along [110] and kept by that along a.", "In meV per magnetic atom, the energy along a less that along [−0.08 −0.17 1] is made of −1.13 from spin–orbit coupling in second variation with smearing, −0.04 from removing the smearing and +0.00 from the dipolar fields between the atoms (without a sample's shape). Half the change in each element's spin–orbit energy is Hf −1.04, Mn −0.17, Zn +0.08. That splits what two elements cause together equally between them, and would add up to the first part if second order were exact.", "Orbital moments are means over a site's atoms, projected on orthogonalised (Löwdin) atomic orbitals, in second variation, and positive where parallel to the atom's spin.", "The dipolar part is summed over the spin density of the run without spin–orbit coupling. It leaves out each atom's field on itself, taking an atom to be all the points that lie nearest to it.", "In its projected form, r²SCAN sees the spin density only along the direction that is being tested, so a tilt of the spins away from that direction has no exchange field.", "The finest k-mesh has 1,152 points. The directions' energies are summed on it by tetrahedra, which have no smearing but converge more slowly with the k-mesh. The density, the spin and orbital moments and the elements' shares have a Gaussian smearing of 0.1 eV. The PAW data and the cutoff, of 528 eV, are the defaults of the DFT code.", "The remaining notes are on the crystal's structure and ground state.", "In its magnetic order, a distortion strains the crystal by up to 0.5% and shifts atoms by up to 0.01 Å, which is averaged out in the structure that is given."]}, "run_times": {"this_property": ["r²SCAN single point (18 atoms, 144 k-points, spin-polarised): 22 s on 8 vCPUs (Intel Xeon).", "NumPy and SciPy, dipolar sum over the spin density: 5 s on 8 vCPUs (Intel Xeon).", "r²SCAN single point with force-theorem magnetic anisotropy, continued from the converged state (18 atoms, 144 k-points, 1,152-point k-mesh for the non-self-consistent bands, spin-polarised): 8.3 min on 8 vCPUs (Intel Xeon).", "Together these used 70 vCPU-minutes."]}}